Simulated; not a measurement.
{"formula": "AgBi2IrO6", "space_group": "R3", "property": "electronic permittivity and Born charges", "method": {"name": "HSE06 perturbation theory, with the ions held, on the structure from r²SCAN", "program": "dft", "known_error": "In our tests of HSE06 on 19 crystals without moments, the electronic permittivity was typically 2% from the measured one, and at worst 35% too low."}, "notes": ["HSE06, or a U, can also open a gap in a crystal that is really a metal, and an insulator's response then doesn't apply to it.", "The structure's stability wasn't tested in HSE06.", "The remaining notes are on the crystal's structure and ground state.", "The ground state's two gaps alone don't show whether spin–orbit coupling has inverted the bands.", "r²SCAN puts Cu's and Ag's filled d levels too high, so such a compound's gap is typically 0.8 to 1.5 eV too narrow, and can close."], "caution": "Some of these results are doubtful; see the notes after them.", "values": {"electronic_permittivity": null, "refractive_index": null, "principal_refractive_indices": null, "birefringence": null, "reflectance_below_the_gap": null, "electronic_polarisability_Å3_per_formula_unit": null, "electronic_permittivity_tensor": null, "born_charges_e": null}, "structure": {"cell": {"a": 5.768, "c": 14.811}, "sites": [["Ag", "3a", 0, 0, 0], ["Bi", "3a", 0, 0, 0.2277], ["Bi", "3a", 0, 0, 0.7474], ["Ir", "3a", 0, 0, 0.5387], ["O", "9b", 0.0539, 0.3522, 0.1368], ["O", "9b", 0.0704, 0.6734, 0.2898]], "relaxed_in": "r²SCAN", "starting_structure": "a calculated one from the Alexandria database"}, "ground_state": {"method": "r²SCAN", "program": "dft", "energy_above_hull_meV_per_atom": 74, "magnetic_order": "none"}, "notes_on_the_results": {"notes": ["The numbers that follow are only as calculated, and are too unsure to count as results. The response to a field didn't converge with the k-points of our usual mesh, and no finer one was run. In HSE06 the least direct gap is under our limit of 0.3 eV, below which the response to a field may not be converged.", "Electronic permittivity ε∞, with the ions held: 104.42 in the plane of a and b and 20.95 along c, with a mean of 76.60. Well below the gap and above the vibrations, the mean gives a refractive index of 8.752, and the birefringence is 5.641, with the lower index for a field along c.", "Born charges in e, as means over directions: Ag +1.23, Bi1 +2.58 (principal values +1.95, +1.95 and +3.85), Bi2 +6.10, Ir −1.31 (principal values −4.03, −4.03 and +4.13), O1 −1.32 (principal values −6.63, −1.89 and +4.56), O2 −1.55 (principal values −4.97, −2.62 and +2.94).", "The crystal has no gap in r²SCAN, and a separate run found one of 0.11 eV in HSE06. In our tests on eight semiconductors of Ru or Ir, HSE06's gaps were 0.3 eV wider than measured on average, and r²SCAN's were the nearer in six. Band gap in HSE06, with spin–orbit coupling: 0.20 eV, against 0.11 eV without it.", "Where the gap without exact exchange is narrow or closed, as it is here, HSE06's electronic permittivity can be far off."]}, "run_times": {"this_property": ["HSE06 single point (10 atoms, 4×4×4 k-mesh): 12 s on 16 vCPUs (AMD EPYC).", "HSE06 DFPT permittivity and Born charges with their ground state (10 atoms, 4×4×4 k-mesh): 11 min on 16 vCPUs (AMD EPYC).", "Together these used 2.9 vCPU-hours."]}}